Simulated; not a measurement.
{"formula": "Sr2FeMoO6", "space_group": "C2/m", "property": "band gap", "method": {"name": "HSE06, without phonons or spin–orbit coupling", "program": "dft"}, "notes": ["HSE06 exaggerates a metal's splitting of the spins, and can make a half-metal of one that really has no such gap, or no moments.", "The calculation keeps the crystal's symmetry, so it could miss a gap that needs orbitals or charges to order, or atoms to pair.", "Spin–orbit coupling, which is left out, can open a gap in a partly filled 4d or 5d shell.", "An atomic sphere holds only a third to three quarters of a 4d or 5d ion's spin.", "The remaining notes are on the crystal's structure and ground state.", "The crystal's structure is within 0.1 Å of space group I4/m.", "r²SCAN+U can choose the wrong magnetic order, or give one to a crystal that really has none.", "With a U, an order of the d orbitals can distort a crystal far more than it really does."], "caution": "Some of these results are doubtful; see the notes after them.", "structure": {"cell": {"a": 7.814, "b": 8.009, "c": 5.522, "beta": 134.58}, "sites": [["Sr", "4g", 0, 0.2508, 0], ["Fe", "2c", 0, 0, 0.5], ["Mo", "2d", 0, 0.5, 0.5], ["O", "4h", 0, 0.2521, 0.5], ["O", "4i", 0.2201, 0, 0.4266], ["O", "4i", 0.2873, 0, 0.0046]], "relaxed_in": "r²SCAN+U (U = 2.5 eV on Fe and 2.7 eV on Mo)", "starting_structure": "a measured one from the Crystallography Open Database"}, "values": {"band_gap_eV": 0.0, "gap_of_one_spin_eV": 3.75, "sizes_of_the_largest_moments_within_atomic_spheres_μB": {"Fe": 3.99, "Mo": 0.43}}, "measured": ["Measured on Sr2FeMoO6 (double perovskite, P4/mmm): band gap 0 eV (metallic, no gap)."], "ground_state": {"method": "r²SCAN+U", "program": "dft", "energy_above_hull_meV_per_atom": 0, "band_gap_eV": 0.0, "magnetic_order": "ferrimagnetic"}, "notes_on_the_results": {"notes": ["The valence and conduction bands overlap, by at least 0.32 eV.", "It is a half-metal in HSE06: the majority spin has a gap of 3.75 eV, with the Fermi level about 2.3 eV above the gap's lower edge.", "In r²SCAN+U it is a half-metal too.", "The remaining notes are on the crystal's structure and ground state.", "An atom of Fe has a shortest bond of 2.01 Å, against 1.86 in the starting structure. So it may have ended in a higher spin state than the real crystal's, and then the structure, moments and gap aren't the real one's.", "The crystal's relaxation began in space group I4/mmm with 10 atoms in the primitive cell, and didn't keep that symmetry.", "The crystal comes out as a metal with its U, which suits insulators: a U favours moments, and an order of charges or orbitals that would open a gap can be missed."], "on_the_method": {"known_error": "In our tests HSE06 and r²SCAN disagreed on which magnets are half-metals, as on Co₂MnSi and Co₂FeSi, and we have no test of one spin's gap against measurement."}}, "run_times": {"this_property": ["HSE06 single point with band energies, 2 runs (10 atoms, 5×5×5 k-mesh, bands at 7 k-points, spin-polarised): 2.8 to 6.8 min each on 16 vCPUs.", "PBEsol+U single point, 2 runs (10 atoms, 3×3×3 k-mesh, spin-polarised): 5 to 6 s each on 4 vCPUs (Intel Xeon).", "PBEsol+U search for the lowest filling of the orbitals (10 atoms, 3×3×3 k-mesh, spin-polarised, light settings): 19 s on 4 vCPUs (Intel Xeon).", "Together these used 2.6 vCPU-hours."]}}